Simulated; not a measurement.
{"formula": "ScPd5Zn4", "space_group": "P4/mmm", "property": "Bader charges", "method": {"name": "r²SCAN, with Bader's analysis of the density", "program": "our DFT code", "known_error": "In our tests on over 100 crystals, our DFT code's and VASP's mean charges of an element differed by 0.01 e in the median, and by about 0.3 e at most, in perchlorates, where our DFT code's match a calculation with all the electrons."}, "notes": ["Sites are numbered by element in the order of the structure's list, and are given only where an element's atoms differ by 0.05 e or more.", "A Bader charge is not an oxidation state: in a salt it's usually smaller, and in an alloy it also counts how the atoms share the space.", "Our own script averages the atoms' charges, and gives any maximum of the density on a bond between two like atoms of a non-metal or metalloid to those atoms.", "Electrons between the atoms, as in an electride, count as an atom's unless the density has a maximum there."], "values": {"mean_charges_e": {"Sc": 1.59, "Pd": -0.67, "Zn": 0.44}, "charges_of_unlike_sites_e": {"Pd1": -0.47, "Pd2": -0.96, "Pd3": -0.48, "Zn1": 0.41, "Zn2": 0.47}, "mean_basin_volumes_Å3": {"Sc": 10.0, "Pd": 18.1, "Zn": 11.7}}, "structure": {"cell": {"a": 3.185, "c": 14.486}, "sites": [["Sc", "1a", 0, 0, 0], ["Pd", "1d", 0.5, 0.5, 0.5], ["Pd", "2h", 0.5, 0.5, 0.1092], ["Pd", "2h", 0.5, 0.5, 0.3046], ["Zn", "2g", 0, 0, 0.2101], ["Zn", "2g", 0, 0, 0.4025]], "relaxed_in": "r²SCAN", "starting_structure": "a calculated one from the Alexandria database"}, "ground_state": {"method": "r²SCAN", "program": "our DFT code", "energy_above_hull_meV_per_atom": 34, "magnetic_order": "none"}, "run_times": {"this_property": ["Our DFT code, r²SCAN single point with Bader charges (10 atoms, 676 k-points): 39 s on 4 vCPUs (AMD EPYC)."]}}